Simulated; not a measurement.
{"film": "amorphous InGaZnO₄ of low density (4.75 g/cm³)", "defect": "an oxygen vacancy", "method": "Plane-wave PAW DFT in VASP 6.6.1, with the potentials In_d, Ga_d_GW, Zn, O and H, at 450 eV, in a periodic amorphous cell of about 72 metal atoms, made self-consistent at the one k-point (¼, ¼, ¼). Each run begins with a rough one in PBEsol, which in a charged cell gives a BRMIX warning, as it starts from neutral atoms. Every run is a single point at a structure that r²SCAN relaxed in our DFT code, in a cell that a learned potential had quenched. A defect's structure is a minimum from a search about one site. It needn't be the lowest there, nor its charge the stable one. The cell has one defect for about 100 O, and a uniform background cancels any charge. Its O are matched to the perfect film's by the least movement, which also names any vacant site, and a distance from the defect is from the nearest of that site and its H. r²SCAN and LAK are meta-GGAs, and HSE06 is a screened hybrid. A quadrupole coupling, as NMR sees it, is C_Q = eQV_zz/h, where V_zz is the largest principal value in size of the electric field gradient at the nucleus, with the atoms at rest and no spin. η is that tensor's asymmetry, from 0 to 1, and near 1 the sign of C_Q means little. Q is 2.85783 for ²H, −25.58 for ¹⁷O, 772 for ¹¹⁵In, 107 for ⁷¹Ga and 122 for ⁶⁷Zn, in mb (Pyykkö, Mol. Phys. 116, 1328, 2018), the last good to 8%. The cores are frozen, so their polarisation is left out. The atoms described are any H, any hydroxyl's O, the nearest metal to any H on metal and, where electrons are trapped, the nearby metal or pair of metals whose spheres gain most s electrons in r²SCAN. Beside an H, those must also match the metals that hold the electrons in our DFT code. If that leaves no O or no metal, the most changed one is added, which is that within 4 Å whose 1s level the defect moves most, up or down. In, Ga and Zn count as bonded to O within 2.65, 2.35 and 2.5 Å, and to H within 2.45, 2.2 and 2.25, and H to O within 1.3.", "film's_making": "The film is modelled by 8 cubic, periodic and stoichiometric cells of 168 atoms, with no surface and no hydrogen of their own. A learned potential cooled each from a melt, at 10 K/ps from 1,900 to 700 K, in a swollen box that it then released, which left it less dense, with wider voids. r²SCAN relaxed the cells to zero pressure, though a cube keeps a shear stress of about 1 GPa, and aged them: it put a vacancy (neutral, and +2) or a proton at each O, or a hydride beside each metal atom, relaxed, undid that and relaxed again, and kept any form that was over 0.04 eV lower with no O–O or metal–metal bond. A wider search can still find lower ones. A sputtered or ALD film isn't made so, and its structure may differ.", "known_errors": "Against PySCF's r²SCAN with all electrons in 11 small molecules, the gradients at In, Ga and Zn were on average 10 to 12% too small with the usual potentials, and 2 to 4% with semicore ones, which free the next s and p shells. With either they were about 4% too small at O, and 3% too large at H. In four cells of amorphous InGaZnO₄, semicore potentials raised In's by 10%, Ga's by 9% and Zn's by 4%. No value here is corrected for that. In five defects' cells with the usual potentials, a cutoff of 600 eV or four k-points moved an element's in r²SCAN by under 1% on average. No larger cell was tried, and no second code has repeated a film.", "lab_check": "Against seven measured couplings of Zn, Ga and O in crystalline oxides and hydroxides, r²SCAN's median miss was 20%, which misses our bar of 15%, LAK's 20% and HSE06's 18%. r²SCAN's were 20 to 26% too small at three Ga, 43% at the one Zn, and up to 17% too large at three O. With semicore potentials, which we tried afterwards, its median miss was 18%. We found none at In or H, or in a film.", "series": "Quadrupole couplings: oxygen vacancies in amorphous InGaZnO₄ of low density (4.75 g/cm³)", "cell": {"name": "cell 7, site 124", "atoms_with_no_defect": "In24 Ga24 Zn24 O96", "side_Å": 13.74, "film's_density_g/cm³": 4.75}, "charge": "0", "metals_about_the_vacant_site_in_the_perfect_film": "In3Ga", "atoms_within_4_Å_of_the_defect_or_described_below,_by_their_numbers_in_this_cell,_xyz_in_Å": "the vacant site: 0.00 0.00 0.00; O 115: -1.71 -0.13 -0.55; In 0: -1.00 0.68 1.62; Ga 40: -0.58 -1.22 -1.52; In 12: 1.55 -0.50 1.55; In 1: 1.57 1.42 -1.37; O 94: 0.87 -0.38 -2.41; O 143: 2.66 -0.12 -0.31; O 77: 0.05 -2.71 -0.67; O 90: -0.11 2.62 -1.07; O 125: -2.07 -1.48 1.98; O 72: 2.05 2.59 0.38; O 159: -0.65 2.96 1.65; Zn 71: -0.64 -2.87 1.86; O 136: 1.33 -2.67 1.84; Zn 49: 2.62 -1.25 -2.08; In 14: -3.37 -1.35 0.28; Ga 37: 0.48 3.62 0.40; O 138: -1.59 -1.56 -3.03; Zn 64: -3.31 1.22 -1.36; O 109: -0.68 0.50 3.82; O 155: -2.68 1.63 2.43", "nuclei": [{"nucleus": "¹⁷O of atom 109", "is": "the most changed O within 4 Å", "neighbours_(and_how_many_O_each_metal_has)": "Zn at 1.82 Å (3 O), In at 2.10 Å (5 O), In at 2.23 Å (5 O)", "from_the_defect_Å": 3.91, "in_the_perfect_film": "Zn at 1.82 Å (3 O), In at 2.07 Å (6 O), In at 2.12 Å (5 O)", "moved_from_there_Å": 1.33, "in_the_perfect_film_in_r²SCAN": {"C_Q_MHz": 2.72, "η": 0.99}, "C_Q_MHz": {"r²SCAN": 4.08, "LAK": 3.77, "HSE06": 4.21}, "η": {"r²SCAN": 0.62, "LAK": 0.61, "HSE06": 0.65}}, {"nucleus": "¹¹⁵In of atom 12", "is": "a metal with a share of the trapped electrons", "neighbours": "O at 2.20, 2.21 and 2.22 Å; nearest metal In at 2.81 Å", "from_the_defect_Å": 2.24, "in_the_perfect_film": "O at 2.12, 2.15, 2.17, 2.21 and 2.24 Å; nearest metal Zn at 3.10 Å", "moved_from_there_Å": 0.08, "s_electrons_gained_in_r²SCAN": 0.19, "in_the_perfect_film_in_r²SCAN": {"C_Q_MHz": -147, "η": 0.33}, "C_Q_MHz": {"r²SCAN": -129, "LAK": -147, "HSE06": -138}, "η": {"r²SCAN": 0.47, "LAK": 0.41, "HSE06": 0.47}}, {"nucleus": "¹¹⁵In of atom 0", "is": "a metal with a share of the trapped electrons", "neighbours": "O at 2.10, 2.23, 2.31, 2.43 and 2.45 Å; nearest metal In at 2.81 Å", "from_the_defect_Å": 2.02, "in_the_perfect_film": "O at 2.07, 2.10, 2.12, 2.18, 2.23 and 2.57 Å; nearest metal Ga at 3.17 Å", "moved_from_there_Å": 0.44, "s_electrons_gained_in_r²SCAN": 0.08, "in_the_perfect_film_in_r²SCAN": {"C_Q_MHz": 237, "η": 0.71}, "C_Q_MHz": {"r²SCAN": -329, "LAK": -342, "HSE06": -345}, "η": {"r²SCAN": 0.21, "LAK": 0.2, "HSE06": 0.21}}], "other_atoms_within_4_Å": {"columns": "the atom (and its neighbours), its distance from the defect in Å, C_Q in MHz in the perfect film in r²SCAN, the same here in r²SCAN, LAK and HSE06, and η here in r²SCAN", "rows": ["O 115 (In2GaZn, was InGaZn2) 1.80 2.63 -1.91 -1.81 -2.02 0.88", "Ga 40 (4 O, was 5 O) 2.03 10.6 11.3 11.3 11.7 0.54", "In 1 (5 O, was 6 O) 2.52 144 122 120 129 0.80", "O 94 (In2GaZn) 2.59 -2.34 -2.14 -2.07 -2.16 0.62", "O 143 (In2Zn2) 2.68 -3.58 -3.05 -2.96 -3.15 0.86", "O 77 (In2Ga) 2.79 3.06 3.49 3.20 3.72 0.92", "O 90 (InGa2) 2.83 4.51 4.34 3.97 4.56 0.24", "O 125 (In2Zn2) 3.23 -3.08 -1.94 1.86 -2.09 0.93", "O 72 (InGa2) 3.32 3.81 4.21 3.82 4.44 0.44", "O 159 (In2Ga) 3.45 4.39 4.20 3.74 4.44 0.25", "Zn 71 (4 O) 3.48 -15.3 -16.3 -16.6 -16.8 0.77", "O 136 (In2Zn2) 3.51 2.64 2.44 2.39 2.48 0.44", "Zn 49 (4 O) 3.57 21.0 -20.2 20.5 -21.0 0.99", "In 14 (6 O) 3.64 -223 255 250 268 0.61", "Ga 37 (4 O) 3.67 -22.4 23.3 23.2 24.2 0.92", "O 138 (InGaZn, was In2GaZn) 3.76 2.29 4.42 4.05 4.70 0.41", "Zn 64 (4 O) 3.78 24.3 30.4 30.8 30.9 0.65", "O 155 (In3Ga) 3.97 -3.37 1.88 1.80 1.97 0.22"]}, "run_times": ["r²SCAN ground state, with core levels and field gradients, in VASP, 2 runs (167 to 168 atoms): 711 to 931 s each on 16 vCPUs (AMD EPYC).", "LAK ground state, with core levels and field gradients, in VASP (167 atoms): 1,089 s on 16 vCPUs (AMD EPYC).", "HSE06 ground state, with core levels and field gradients, in VASP (167 atoms): 2,818 s on 16 vCPUs (Intel Xeon)."]}